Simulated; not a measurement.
{"formula": "Rb2NaTl3Br6", "space_group": "C2/m", "property": "electric field gradients and quadrupole couplings", "method": {"name": "r²SCAN+rVV10", "program": "dft", "known_error": "In our tests on 74 crystals, 83 quadrupole couplings of various elements lay typically 10% from the measured ones, and within 25% four times in five, though small ones can be far off."}, "notes": ["The gradients are for atoms at rest. Vzz is the tensor's principal value of largest size. A coupling is the size of eQVzz/h, for the isotope's tabulated quadrupole moment Q (Stone, IAEA, INDC(NDS)-0833, 2021). A site's number counts its element's sites in the structure's order.", "Spin–orbit coupling is left out, which can move the gradients at and beside Tl. In our tests it moved some heavy elements' by next to nothing, and Bi's in Bi₂Se₃ by over half.", "We haven't compared a gradient at Tl1 and Tl2 with measurement, so the known error doesn't cover it.", "The remaining notes are on the crystal's structure and ground state.", "Without spin–orbit coupling, the gap in r²SCAN+rVV10 of a halide of Tl or Pb is typically about 10% too narrow.", "With spin–orbit coupling a gap in r²SCAN+rVV10 is usually too narrow, so it needn't be nearer the real one than the gap without."], "caution": "Some of these results are doubtful; see the notes after them.", "values": {"sites": {"Rb": {"Vzz_1e21_V_per_m2": 0.95, "asymmetry": 0.86, "isotope": "87Rb", "quadrupole_coupling_size_MHz": 3.08, "highest_NQR_line_MHz": 1.72}, "Na": {"Vzz_1e21_V_per_m2": 0.35, "asymmetry": 0.38, "isotope": "23Na", "quadrupole_coupling_size_MHz": 0.878, "highest_NQR_line_MHz": 0.45}, "Tl1": {"Vzz_1e21_V_per_m2": -7.0, "asymmetry": 0.95}, "Tl2": {"Vzz_1e21_V_per_m2": -3.56, "asymmetry": 0.95}, "Br1": {"Vzz_1e21_V_per_m2": -1.47, "asymmetry": 0.06, "Vzz_axis": "at 71° to its shortest bond (to Na)", "isotope": "79Br", "quadrupole_coupling_size_MHz": 11.0, "highest_NQR_line_MHz": 5.5}, "Br2": {"Vzz_1e21_V_per_m2": 1.92, "asymmetry": 0.95, "Vzz_axis": "at 27° to its shortest bond (to Na)", "isotope": "79Br", "quadrupole_coupling_size_MHz": 14.3, "highest_NQR_line_MHz": 8.15}}}, "structure": {"cell": {"a": 8.097, "b": 13.85, "c": 8.042, "beta": 109.27}, "sites": [["Rb", "4g", 0, 0.3364, 0], ["Na", "2a", 0, 0, 0], ["Tl", "2d", 0, 0.5, 0.5], ["Tl", "4h", 0, 0.1738, 0.5], ["Br", "4i", 0.2215, 0, 0.744], ["Br", "8j", 0.2282, 0.1515, 0.2348]], "relaxed_in": "r²SCAN+rVV10", "starting_structure": "a calculated one from the Alexandria database"}, "ground_state": {"method": "r²SCAN+rVV10", "program": "dft", "energy_above_hull_meV_per_atom": 34, "magnetic_order": "none"}, "notes_on_the_results": {"notes": ["By Löwdin's projections, Br1's p orbital along the axis of Vzz holds 1.86 electrons, and the two across it 1.85 each on average; Br2's p orbital along the axis of Vzz holds 1.85 electrons, and the two across it 1.86 each on average. These counts move charge from anions to cations, so they compare only between sites with like neighbours, and to about 0.03 electron. In our tests an imbalance of under 0.2 electron followed the gradient poorly.", "Where the asymmetry is near 1, Vzz's sign and axis say little."]}, "run_times": {"this_property": ["r²SCAN+rVV10 single point with electric field gradients (12 atoms, 96 k-points): 14 s on 16 vCPUs (Intel Xeon).", "r²SCAN+rVV10 single point (12 atoms, 96 k-points): 16 s on 16 vCPUs (Intel Xeon).", "Together these used 8.0 vCPU-minutes."]}}